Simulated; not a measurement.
{"formula": "Ba2CuTaO6", "space_group": "Fm-3m", "property": "infrared spectrum", "method": {"name": "r²SCAN, from the harmonic vibrations at Γ and the Born charges, with those charges from Berry phases, and with the electronic permittivity in HSE06", "program": "dft", "known_error": "In our tests of r²SCAN on 200 measured infrared and Raman lines of 41 crystals, half of the frequencies were within 1.6% and nine in ten within 7%, soft ones worst, but no intensity was compared with a measurement; none of those tests was on a magnet."}, "notes": ["In our tests HSE06's electronic permittivity was 5% below the measured one in MnO, and 7 to 25% below PBEsol+U's in four oxides.", "By symmetry, the optical modes are A1g + Eg + 2T2g, seen in Raman spectra alone; 4T1u, seen in infrared spectra alone; and T1g + T2u, seen in neither.", "Only a few kinds of bond are examined in naming a mode's motion, so it may also stretch others.", "The magnetic order has less symmetry than the atoms, and the modes are averaged over its domains, so any splitting that it causes is left out.", "The lines are at their harmonic, transverse frequencies. Stability away from Γ wasn't calculated. Intensities are areas, averaged over directions and for a mole of the formula as it's written. A relative one has the largest as 100, and is null where symmetry forbids the line. Only the main shares of the kinetic energy are given.", "The values leave out spin–orbit coupling.", "The remaining notes are on the crystal's structure and ground state.", "r²SCAN can choose the wrong magnetic order, or give one to a crystal that really has none."], "caution": "The crystal's structure or ground state is in some doubt; see the notes after the results.", "structure": {"cell": {"a": 8.064}, "sites": [["Ba", "8c", 0.25, 0.25, 0.25], ["Cu", "4a", 0, 0, 0], ["Ta", "4b", 0.5, 0.5, 0.5], ["O", "24e", 0.253, 0, 0]], "relaxed_in": "r²SCAN", "starting_structure": "a calculated one from the Alexandria database"}, "values": {"infrared_active_lines": 4, "strongest_line_cm-1": 247, "its_intensity_km_per_mol": 6726, "total_intensity_km_per_mol": 16614, "highest_polar_longitudinal_frequency_cm-1": 655, "lines": [{"frequency_cm-1": 130, "symmetry": "T2g", "relative_intensity": null, "raman_active": true, "kinetic_energy": "Ba 100%"}, {"frequency_cm-1": 145, "symmetry": "T1u", "relative_intensity": 2, "raman_active": false, "kinetic_energy": "Ba 55%, Ta 28%"}, {"frequency_cm-1": 167, "symmetry": "T1g", "relative_intensity": null, "raman_active": false, "kinetic_energy": "O 100%"}, {"frequency_cm-1": 247, "symmetry": "T1u", "relative_intensity": 100, "raman_active": false, "kinetic_energy": "O 53%, Ta 38%"}, {"frequency_cm-1": 253, "symmetry": "T1u", "relative_intensity": 67, "raman_active": false, "kinetic_energy": "Cu 71%, O 25%", "motion": "stretches Cu–O"}, {"frequency_cm-1": 288, "symmetry": "T2u", "relative_intensity": null, "raman_active": false, "kinetic_energy": "O 100%"}, {"frequency_cm-1": 400, "symmetry": "T2g", "relative_intensity": null, "raman_active": true, "kinetic_energy": "O 100%"}, {"frequency_cm-1": 493, "symmetry": "T1u", "relative_intensity": 77, "raman_active": false, "kinetic_energy": "O 99%", "motion": "stretches Ta–O and Cu–O"}, {"frequency_cm-1": 522, "symmetry": "Eg", "relative_intensity": null, "raman_active": true, "kinetic_energy": "O 100%", "motion": "stretches Ta–O and Cu–O"}, {"frequency_cm-1": 754, "symmetry": "A1g", "relative_intensity": null, "raman_active": true, "kinetic_energy": "O 100%", "motion": "stretches Ta–O and Cu–O"}]}, "ground_state": {"method": "r²SCAN", "program": "dft", "energy_above_hull_meV_per_atom": 36, "magnetic_order": "antiferromagnetic"}, "notes_on_the_results": {"notes": ["The Born charges, as means over directions and each element's atoms, are 2.73 for Ba, 3.81 for Cu, 9.22 for Ta and −3.08 for O. A line's dipole needn't follow from the mean Born charges, since their principal values run from −5.73 to −1.76 for O. A flat surface's strongest phonon polariton, at which the permittivity is −1, lies at 632 cm⁻¹, and most of its motion is that of lines of higher frequency than the one at 247 cm⁻¹.", "The remaining notes are on the crystal's structure and ground state.", "Without a U, the gap in r²SCAN of a compound with moments on an open d shell can be several times too narrow."]}, "run_times": {"this_property": ["r²SCAN finite-difference Γ-point phonons with their ground state (20 atoms, 108 k-points, spin-polarised): 3.3 min on 16 vCPUs (AMD EPYC).", "r²SCAN single point with Berry-phase polarisation, 9 runs (20 atoms, 7×7×7 k-mesh, spin-polarised): 19 to 75 s each on 16 vCPUs (AMD EPYC), summing to 8.0 min.", "HSE06 single point (20 atoms, 32 k-points, spin-polarised): 36 s on 16 vCPUs (AMD EPYC).", "HSE06 DFPT permittivity and Born charges with their ground state (20 atoms, 32 k-points, further k-points of its own for the field's response, spin-polarised): 6.9 min on 32 vCPUs (AMD EPYC).", "Together these used 6.8 vCPU-hours."]}}